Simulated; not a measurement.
{"formula": "Au6Zn8Ge", "space_group": "R-3", "property": "Bader charges", "method": {"name": "r²SCAN, with Bader's analysis of the density", "program": "our DFT code", "known_error": "In our tests on over 100 crystals, our DFT code's and VASP's mean charges of an element differed by 0.01 e in the median, and by about 0.3 e at most, in perchlorates, where our DFT code's match a calculation with all the electrons."}, "notes": ["A Bader charge is not an oxidation state: in a salt it's usually smaller, and in an alloy it also counts how the atoms share the space.", "Our own script averages the atoms' charges, and gives any maximum of the density on a bond between two like atoms of a non-metal or metalloid to those atoms.", "Electrons between the atoms, as in an electride, count as an atom's unless the density has a maximum there.", "The values leave out spin–orbit coupling."], "structure": {"cell": {"a": 7.461, "c": 16.205}, "sites": [["Au", "18f", 0.0012, 0.3362, 0.0566], ["Zn", "6c", 0, 0, 0.3319], ["Zn", "18f", 0.0019, 0.3392, 0.8803], ["Ge", "3a", 0, 0, 0]], "relaxed_in": "r²SCAN", "starting_structure": "a calculated one from the Alexandria database"}, "values": {"mean_charges_e": {"Au": -0.81, "Zn": 0.56, "Ge": 0.38}, "mean_basin_volumes_Å3": {"Au": 22.2, "Zn": 13.8, "Ge": 16.4}}, "ground_state": {"method": "r²SCAN", "program": "our DFT code", "energy_above_hull_meV_per_atom": 44, "magnetic_order": "none"}, "run_times": {"this_property": ["Our DFT code, r²SCAN single point with Bader charges (15 atoms, 7×7×7 k-mesh): 22 s on 16 vCPUs (Intel Xeon)."]}}